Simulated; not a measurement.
{"formula": "Sr2Pd3Ga2", "space_group": "C2/m", "property": "relaxed structure and formation energy", "method": {"name": "r²SCAN", "program": "dft", "known_error": "On alloys and other crystals with few anions or none in our tests, it missed measured formation enthalpies by 0.05 eV per atom and volumes by 1.5% on average. Its competing phases and elements may have used any of our builds. Put on one zero, their energies agreed within 0.13 meV per atom in nine of ten, but about one magnetic run in fifty ended in another state."}, "notes": ["A learned potential took the relaxation's first steps, and DFT finished it. No distortion of lower symmetry was looked for, except any that an order of spins or orbitals brings, so the crystal may be unstable against one.", "The hull is built from a list of measured and predicted phases of these elements, in the same method. Most of those were relaxed by a learned potential and then loosely by DFT, which in a few left the potential's cell as it was.", "In our tests the cohesive energies of 22 transition metals missed by 0.4 eV per atom on average, and a compound carries its elements' errors in proportion.", "The states at the Fermi level are averaged over about 0.1 eV.", "A label such as Pd1 counts that element's sites, in the structure's order.", "The formation energy is relative to fcc Sr (ferromagnetic in r²SCAN, unlike the real metal; the moments lower that metal by about 8 meV per Sr atom), fcc Pd (ferromagnetic in r²SCAN, unlike the real metal; the moments lower that metal by about 10 meV per Pd atom) and α-Ga.", "Our list of phases has no other structure of this formula, so none was compared."], "values": {"formation_energy_eV_per_atom": -0.674, "energy_above_hull_meV_per_atom": 84, "cohesive_energy_eV_per_atom": 3.75, "band_gap_eV": 0.0, "states_at_fermi_level_per_eV_per_atom": 0.45, "unenhanced_sommerfeld_coefficient_mJ_per_K2_per_mol_of_atoms": 1.05, "density_g_per_cm3": 6.85, "volume_Å3_per_atom": 21.94, "magnetic_order": "none", "dimensions_of_bonding": 3, "is_polar": false, "nearest_neighbours_Å": {"Pd–Ga": 2.5, "Sr–Ga": 3.17}, "neighbours": {"Sr": "4 Ga (1 at 3.17, 2 at 3.30 and 1 at 3.39 Å), 8 Pd at 3.18 to 3.86 Å and 5 Sr (1 at 3.63, 2 at 4.02 and 2 at 4.05 Å) [1 more Ga at 3.93 Å]", "Pd1": "4 Ga at 2.63 Å, 2 Pd at 2.89 Å and 4 Sr at 3.45 Å", "Pd2": "3 Ga (2 at 2.50 and 1 at 2.69 Å), 3 Pd (2 at 2.85 and 1 at 2.89 Å) and 5 Sr (2 at 3.18, 1 at 3.29 and 2 at 3.58 Å)", "Ga": "5 Pd (2 at 2.50, 2 at 2.63 and 1 at 2.69 Å), 4 Sr (1 at 3.17, 2 at 3.30 and 1 at 3.39 Å) and 1 Ga at 3.39 Å"}, "lowest_mixture_of_other_formulas": [{"formula": "Sr3Pd3Ga2", "space_group": "Pnma", "share_of_atoms": 0.571, "formation_energy_eV_per_atom": -0.717, "structure_is_from": "Alexandria"}, {"formula": "SrPd3Ga2", "space_group": "P6/mmm", "share_of_atoms": 0.429, "formation_energy_eV_per_atom": -0.812, "structure_is_from": "OQMD"}], "energy_above_that_mixture_meV_per_atom": 84}, "structure": {"cell": {"a": 11.526, "b": 4.021, "c": 7.318, "beta": 115.07}, "sites": [["Sr", "4i", 0.3698, 0, 0.2487], ["Pd", "2a", 0, 0, 0], ["Pd", "4i", 0.153, 0, 0.4313], ["Ga", "4i", 0.3643, 0, 0.7817]], "relaxed_in": "r²SCAN", "before_relaxation": {"source": "a calculated one from the Alexandria database", "space_group": "C2/m", "cell": {"a": 11.518, "b": 4.049, "c": 7.398, "beta": 114.99}, "sites": [["Sr", "4i", 0.3706, 0, 0.2474], ["Pd", "2a", 0, 0, 0], ["Pd", "4i", 0.1503, 0, 0.4325], ["Ga", "4i", 0.3624, 0, 0.7816]]}}, "notes_on_the_results": {"notes": ["No lower state came from starting with parallel spins."]}, "run_times": {"relaxation_and_ground_state": ["The learned potential PET-MAD, first guess at the structure, which DFT may not use (7 atoms): 11 s on 4 vCPUs (AMD EPYC).", "r²SCAN single point, 4 runs (7 atoms): from 12 s (225 k-points, light settings) to 24 s (225 k-points, spin-polarised, light settings) on 4 vCPUs (AMD EPYC), summing to 64 s.", "r²SCAN single point (7 atoms, 576 k-points): 11 s on 16 vCPUs (AMD EPYC).", "r²SCAN relaxation, 2 runs (7 atoms): 8 s (240 k-points, 5 steps) and 19 s (576 k-points, 4 steps) on 16 vCPUs (AMD EPYC).", "r²SCAN single point with band energies (7 atoms, 300 k-points, bands at 386 k-points): 10 s on 16 vCPUs (AMD EPYC).", "Together these used 18 vCPU-minutes."]}}